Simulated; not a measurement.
{"formula": "MgIn6Sn5", "space_group": "Cmmm", "property": "orbital make-up of the electronic states", "method": {"name": "r²SCAN, with Löwdin's projections of the states", "program": "our DFT code", "known_error": "In our tests on 61 crystals, our DFT code and VASP agreed within 0.05 eV on a centre and 1 point on a share nine times in ten, but another choice of orbitals often changes a share by 10 to 60% of itself, and typically moves a centre by 0.1 eV, or by 0.3 for an early metal's d and 0.7 for a metal's p."}, "notes": ["Our DFT code projects the states on free atoms' orbitals, made orthogonal by Löwdin's method, and our own script averages over energy, so counts and shares are approximate.", "A shell's centre is the mean energy of the middle 80% of its filled states, over all its element's atoms, and its marks are the means around their 10% and 90% points. Its count includes its share of the bonds, so a formally empty shell has one too.", "Energies are from the Fermi level, and states are counted down to −17 eV. A shell may have gaps between its marks, so its centre is a mean and needn't be a level. Weight in a distant band can pull a mark far out, and the centre too.", "Densities of states are of both spins, and are converged to about 5%, except beside narrow peaks and in dips. Those at the Fermi level are averaged over about 0.1 eV, so beside a steep edge they take in its tail.", "The rest of the states lies in shells that aren't named, such as most elements' outer s, or in no orbital, as between the atoms. Most metals' empty p shells aren't projected on, so their neighbours' counts and shares take in part of that weight.", "These states are calculated without spin–orbit coupling, which would split In 5p and Sn 5p.", "The remaining notes are on the crystal's structure and ground state.", "r²SCAN puts grey tin, the reference for Sn, about 0.1 eV per atom too far below white tin, the metal (against the real difference in Mehl et al., arXiv:2010.07168). So a metal's formation energy can be about 0.1 eV too high for each Sn atom, as our fit to measured intermetallics also finds, with a wide scatter. That changes its energy above the hull only where elemental Sn is a competing phase."], "values": {"filled_shells": {"In 5s": {"electrons_per_atom": 1.4, "centre_eV": -4.58, "lower_mark_eV": -8.6, "upper_mark_eV": -1.0}, "In 5p": {"electrons_per_atom": 1.8, "centre_eV": -3.85, "lower_mark_eV": -8.8, "upper_mark_eV": -0.6}, "Sn 5s": {"electrons_per_atom": 1.6, "centre_eV": -6.48, "lower_mark_eV": -9.7, "upper_mark_eV": -1.8}, "Sn 5p": {"electrons_per_atom": 2.3, "centre_eV": -3.13, "lower_mark_eV": -7.5, "upper_mark_eV": -0.5}}, "states_at_the_fermi_level_per_eV_per_atom": 0.45, "mean_states_per_eV_per_atom_in_ranges_from_the_fermi_level": {"−1.5 to 0 eV": 0.45, "−0.3 to 0 eV": 0.46, "0 to 0.3 eV": 0.47, "0 to 1.5 eV": 0.49}, "shares_at_the_fermi_level_percent": {"Sn 5p": 41, "In 5p": 30, "In 5s": 15, "Sn 5s": 8, "the rest": 6}, "states_at_the_fermi_level_per_eV_per_atom_of_its_element": {"In 5s": 0.14, "In 5p": 0.27, "Sn 5s": 0.084, "Sn 5p": 0.44}}, "structure": {"cell": {"a": 4.436, "b": 14.649, "c": 9.673}, "sites": [["Mg", "2a", 0, 0, 0], ["In", "4l", 0, 0.5, 0.247], ["In", "8n", 0, 0.1663, 0.2441], ["Sn", "2d", 0, 0, 0.5], ["Sn", "4i", 0, 0.3418, 0], ["Sn", "4j", 0, 0.3344, 0.5]], "relaxed_in": "r²SCAN", "starting_structure": "a calculated one from the Alexandria database"}, "ground_state": {"method": "r²SCAN", "program": "our DFT code", "energy_above_hull_meV_per_atom": 113, "magnetic_order": "none"}, "notes_on_the_results": {"notes": ["Within 1.5 eV of the Fermi level the density of states, per eV and atom and averaged over about 0.1 eV, is highest (0.52) at +0.40 eV. Within 1.5 eV of the Fermi level it is lowest (0.40) at −0.75 eV."]}, "run_times": {"this_property": ["Our DFT code, r²SCAN single point with density of states (12 atoms, 324 k-points, 1,792-point k-mesh for the density of states): 60 s on 16 vCPUs (AMD EPYC)."]}}